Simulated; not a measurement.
{"material": "amorphous Mg₁O₀.₆₁N₀.₂₆ on Si", "family": "amorphous insulators on silicon, germanium and other cubic channels", "design": {"channel": "Si", "host": "Mg", "guest": null, "share": 0.5, "nitrogen": 0.3}, "what": "one periodic stack of amorphous Mg₁O₀.₆₁N₀.₂₆ and Si(001), with two interfaces", "formula": "Mg83N26O60Si88", "method": "A stack is periodic, with two abrupt interfaces on Si(001), and has no native oxide, interlayer, hydrogen or fixed charge. The insulator has just enough extra anions to take the electrons of the faces' cut bonds. The insulator was melted and quenched between the faces by the learned potential PET-MAD, with every mass set to 25 u, under restraints that keep the channel whole, its back bonds free of anions, the anions apart and the film unpolarised. Then r²SCAN relaxed it for up to about eight steps at one k-point, with the channel's inner planes held, and lined up the two sides by the potentials at their atoms. The insulator's edges are medians over 6 cells of the glass alone, which PET-MAD quenched and r²SCAN relaxed. They are from PBE0 with 1/ε∞ of exact exchange, in one snapshot of PET-MAD's zero-point and 300 K vibrations. The channel's edges are HSE06's at r²SCAN's lattice, with the valence edge raised as spin–orbit coupling raises r²SCAN's. The code is our DFT code, but for the channel's lattice and spin–orbit shift and the glass's ε∞, which are VASP's.", "check_against_measurements": {"summary": "This method failed its check, against internal photoemission from one group on 12 channels and photoemission from seven groups on silicon. Between channels, a change in the insulator's conduction edge over the channel's valence edge was 0.68 eV off (root mean square), where 0.5 was allowed and predicting no change gives 0.70. A change of insulator was 0.69 eV off for electrons, against 0.64, and 0.87 for holes, against 0.92. Without silica, both were about twice as far off as predicting no change. Against internal photoemission, the conduction edges of insulators other than silica lay 0.5 eV too low on silicon, on average, and 0.5 eV too high on germanium. Barriers for holes were 0.7 eV too high on average, and Al₂O₃'s and HfO₂'s on silicon 0.9 to 2.3 eV too high. Nine of the alloy channels weren't compared, SiGe among them. The channel's gap, which the barrier for electrons subtracts, is unchecked, as are the density, the permittivity and the bonds.", "properties": {}}, "caveats": ["The potential feels no long-range field, and it sets where the ions near the interface end up, and so the interface's dipole. Melting eight pairs again in r²SCAN moved their mean barriers by up to 0.7 eV, and the standard errors leave that out.", "A stack has a gap if r²SCAN gives it over 0.3 eV at its one k-point. The others are averaged in, and the mean is unsound if they are the majority.", "By our own rule, a cell is partly crystallised if its cations' strongest Bragg peak is over half a perfect crystal's. Glassy ones have 0.15 to 0.4 of it, and some lie between.", "The hybrid's gaps of these glasses can miss those of real films by about 2 eV either way. Silica's is 9.9 eV against a measured 8.9 (Afanas'ev and Stesmans, 2000)."], "against_photoemission": "This very pair wasn't compared. In the check's MgO on Si, the insulator's conduction edge over the channel's valence edge is 0.80 eV below one group's measured value, and the barrier for holes is 0.31 eV above what follows from that group's gap of the insulator. Nitrogen moves the valence edge, and this design may miss by another amount.", "this_stack": {"electron_barrier_ev": null, "hole_barrier_ev": null, "r2scan_gap_at_one_k_point_ev": 0.139}, "mean_of_all_stacks": {"electron_barrier_ev": null, "hole_barrier_ev": null, "percent_with_a_gap": 40.0}, "partly_crystallised": false, "strongest_bragg_peak_of_the_cations": 0.268, "mean_atom_of_the_channel_faces": {"bonds_to_insulator_anions": 1.938, "bonds_to_insulator_cations": 0.438, "bonds_along_the_face": 0.0, "share_with_under_four_bonds": 0.0}, "largest_force_left_ev_angstrom": 0.644, "quench_ps": 13.8, "structure_from_learned_potential": {"lattice_angstrom": [[10.88, 0.0, 0.0], [0.0, 10.88, 0.0], [0.0, 0.0, 33.296]], "sites_fractional": [["Si", 0.0295, 0.0189, 0.4072], ["Si", 0.2399, 0.2281, 0.412], ["Si", 0.0159, 0.5509, 0.4109], ["Si", 0.2398, 0.7511, 0.4094], ["Si", 0.5317, 0.0423, 0.403], ["Si", 0.7468, 0.2389, 0.4021], ["Si", 0.5125, 0.5271, 0.4132], ["Si", 0.7239, 0.7413, 0.4189], ["Si", 0.1269, 0.3854, 0.3752], ["Si", 0.376, 0.1361, 0.3649], ["Si", 0.1321, 0.8811, 0.3649], ["Si", 0.3747, 0.6291, 0.3695], ["Si", 0.6248, 0.3867, 0.3695], ["Si", 0.8842, 0.1221, 0.3652], ["Si", 0.6296, 0.8781, 0.3707], ["Si", 0.8661, 0.6404, 0.3693], ["Si", 0.0063, 0.2588, 0.3285], ["Si", 0.2558, 0.0045, 0.3253], ["Si", 0.9997, 0.7543, 0.327], ["Si", 0.251, 0.5007, 0.3291], ["Si", 0.5048, 0.2605, 0.3265], ["Si", 0.7536, 0.9977, 0.3269], ["Si", 0.501, 0.7538, 0.3285], ["Si", 0.7526, 0.5051, 0.3277], ["Si", 0.125, 0.125, 0.2859], ["Si", 0.375, 0.375, 0.2859], ["Si", 0.125, 0.625, 0.2859], ["Si", 0.375, 0.875, 0.2859], ["Si", 0.625, 0.125, 0.2859], ["Si", 0.875, 0.375, 0.2859], ["Si", 0.625, 0.625, 0.2859], ["Si", 0.875, 0.875, 0.2859], ["Si", 0.0, 0.0, 0.2451], ["Si", 0.25, 0.25, 0.2451], ["Si", 0.0, 0.5, 0.2451], ["Si", 0.25, 0.75, 0.2451], ["Si", 0.5, 0.0, 0.2451], ["Si", 0.75, 0.25, 0.2451], ["Si", 0.5, 0.5, 0.2451], ["Si", 0.75, 0.75, 0.2451], ["Si", 0.125, 0.375, 0.2042], ["Si", 0.375, 0.125, 0.2042], ["Si", 0.125, 0.875, 0.2042], ["Si", 0.375, 0.625, 0.2042], ["Si", 0.625, 0.375, 0.2042], ["Si", 0.875, 0.125, 0.2042], ["Si", 0.625, 0.875, 0.2042], ["Si", 0.875, 0.625, 0.2042], ["Si", 0.0, 0.25, 0.1634], ["Si", 0.25, 0.0, 0.1634], ["Si", 0.0, 0.75, 0.1634], ["Si", 0.25, 0.5, 0.1634], ["Si", 0.5, 0.25, 0.1634], ["Si", 0.75, 0.0, 0.1634], ["Si", 0.5, 0.75, 0.1634], ["Si", 0.75, 0.5, 0.1634], ["Si", 0.125, 0.125, 0.1225], ["Si", 0.375, 0.375, 0.1225], ["Si", 0.125, 0.625, 0.1225], ["Si", 0.375, 0.875, 0.1225], ["Si", 0.625, 0.125, 0.1225], ["Si", 0.875, 0.375, 0.1225], ["Si", 0.625, 0.625, 0.1225], ["Si", 0.875, 0.875, 0.1225], ["Si", 0.0031, 0.9992, 0.0794], ["Si", 0.2475, 0.2542, 0.0797], ["Si", 0.9979, 0.5019, 0.0808], ["Si", 0.2472, 0.7547, 0.0796], ["Si", 0.4948, 0.0047, 0.0799], ["Si", 0.7488, 0.2505, 0.0812], ["Si", 0.4986, 0.5016, 0.0815], ["Si", 0.7454, 0.7566, 0.0837], ["Si", 0.1214, 0.3818, 0.0372], ["Si", 0.372, 0.1322, 0.0373], ["Si", 0.1305, 0.8805, 0.035], ["Si", 0.3741, 0.6274, 0.04], ["Si", 0.6258, 0.3774, 0.0407], ["Si", 0.8729, 0.1274, 0.0403], ["Si", 0.6333, 0.8868, 0.0414], ["Si", 0.8668, 0.6311, 0.0442], ["Si", 0.0035, 0.2415, 0.9977], ["Si", 0.2238, 0.0464, 0.9891], ["Si", 0.9807, 0.7563, 0.9999], ["Si", 0.2756, 0.4792, 0.9957], ["Si", 0.494, 0.2697, 0.996], ["Si", 0.7823, 0.9814, 0.9945], ["Si", 0.5252, 0.7437, 0.003], ["Si", 0.7244, 0.528, 0.0008], ["Mg", 0.4974, 0.9658, 0.7176], ["Mg", 0.1363, 0.6271, 0.9213], ["O", 0.5569, 0.7103, 0.6066], ["Mg", 0.2889, 0.4135, 0.485], ["Mg", 0.4933, 0.5316, 0.6117], ["Mg", 0.5201, 0.3441, 0.5488], ["Mg", 0.8463, 0.3669, 0.7261], ["Mg", 0.1084, 0.1455, 0.8327], ["O", 0.2908, 0.6755, 0.7643], ["Mg", 0.2735, 0.9986, 0.456], ["Mg", 0.3673, 0.6465, 0.8735], ["Mg", 0.7206, 0.107, 0.5476], ["Mg", 0.2099, 0.4762, 0.6471], ["O", 0.5525, 0.5213, 0.5506], ["O", 0.2714, 0.5542, 0.9519], ["O", 0.2429, 0.759, 0.8939], ["Mg", 0.3569, 0.8697, 0.9253], ["O", 0.5383, 0.5283, 0.6719], ["Mg", 0.6155, 0.5888, 0.8519], ["Mg", 0.9883, 0.4767, 0.5106], ["O", 0.9378, 0.2945, 0.6001], ["O", 0.9479, 0.0722, 0.6451], ["Mg", 0.9822, 0.7698, 0.4611], ["Mg", 0.8751, 0.8836, 0.9263], ["Mg", 0.3701, 0.8166, 0.7939], ["O", 0.7077, 0.1084, 0.6075], ["Mg", 0.3944, 0.0647, 0.8616], ["N", 0.2398, 0.2488, 0.7969], ["Mg", 0.1302, 0.933, 0.5608], ["Mg", 0.7577, 0.9111, 0.7041], ["N", 0.7459, 0.0244, 0.9466], ["Mg", 0.2557, 0.8151, 0.7157], ["Mg", 0.7222, 0.4893, 0.6685], ["Mg", 0.8114, 0.3199, 0.8257], ["Mg", 0.5023, 0.7715, 0.6572], ["Mg", 0.8705, 0.85, 0.8419], ["Mg", 0.0873, 0.1921, 0.6201], ["Mg", 0.4624, 0.5228, 0.9513], ["Mg", 0.1224, 0.575, 0.7144], ["Mg", 0.6459, 0.4363, 0.782], ["O", 0.9276, 0.312, 0.9602], ["O", 0.1134, 0.6672, 0.4224], ["Mg", 0.9664, 0.471, 0.6106], ["N", 0.0978, 0.3327, 0.5021], ["N", 0.0741, 0.7652, 0.7058], ["N", 0.7322, 0.2686, 0.7687], ["Mg", 0.7785, 0.5737, 0.4702], ["O", 0.3905, 0.2476, 0.8762], ["Mg", 0.2996, 0.2493, 0.6982], ["Mg", 0.7521, 0.2864, 0.4932], ["Mg", 0.1331, 0.348, 0.757], ["Mg", 0.6112, 0.8609, 0.8549], ["O", 0.0429, 0.5405, 0.6594], ["O", 0.9919, 0.5025, 0.898], ["Mg", 0.4159, 0.5554, 0.8014], ["Mg", 0.5222, 0.3462, 0.6687], ["O", 0.6357, 0.1441, 0.4179], ["N", 0.1329, 0.1208, 0.429], ["O", 0.7866, 0.5304, 0.6172], ["Mg", 0.8964, 0.5882, 0.7755], ["Mg", 0.6326, 0.7095, 0.9282], ["Mg", 0.4021, 0.5417, 0.7165], ["O", 0.5948, 0.8097, 0.7056], ["O", 0.3245, 0.0625, 0.5076], ["Mg", 0.649, 0.0861, 0.7931], ["Mg", 0.9932, 0.2382, 0.5474], ["Mg", 0.5448, 0.1512, 0.6243], ["N", 0.6027, 0.2122, 0.5181], ["Mg", 0.822, 0.9665, 0.6106], ["O", 0.9907, 0.2583, 0.7293], ["O", 0.3253, 0.2563, 0.4515], ["N", 0.471, 0.1672, 0.6849], ["Mg", 0.7346, 0.5262, 0.5597], ["Mg", 0.4643, 0.1625, 0.4828], ["Mg", 0.1427, 0.8811, 0.8659], ["Mg", 0.2204, 0.4868, 0.5625], ["N", 0.8819, 0.8674, 0.9867], ["Mg", 0.642, 0.6515, 0.7256], ["O", 0.7377, 0.9745, 0.8302], ["Mg", 0.9065, 0.9751, 0.5017], ["N", 0.3809, 0.3698, 0.9786], ["Mg", 0.0091, 0.8799, 0.6569], ["Mg", 0.9192, 0.6645, 0.6801], ["Mg", 0.3271, 0.034, 0.6534], ["O", 0.4982, 0.336, 0.6105], ["O", 0.2956, 0.8342, 0.5599], ["Mg", 0.2414, 0.7618, 0.6187], ["O", 0.4392, 0.4776, 0.453], ["O", 0.4706, 0.0033, 0.4465], ["O", 0.9556, 0.5521, 0.4564], ["O", 0.9268, 0.9961, 0.734], ["Mg", 0.9943, 0.2326, 0.4631], ["Mg", 0.0252, 0.1116, 0.6979], ["N", 0.7735, 0.2675, 0.8837], ["O", 0.4929, 0.9445, 0.8901], ["Mg", 0.843, 0.0937, 0.8642], ["O", 0.5303, 0.5521, 0.7558], ["N", 0.2854, 0.034, 0.941], ["Mg", 0.6407, 0.1952, 0.7188], ["O", 0.1173, 0.2406, 0.8843], ["O", 0.5279, 0.7652, 0.5132], ["Mg", 0.9607, 0.3241, 0.8994], ["O", 0.3917, 0.0922, 0.6008], ["Mg", 0.2308, 0.748, 0.5077], ["O", 0.982, 0.7435, 0.8045], ["O", 0.6579, 0.0286, 0.7363], ["Mg", 0.1019, 0.0885, 0.9191], ["O", 0.3411, 0.3291, 0.5381], ["Mg", 0.2365, 0.3529, 0.8554], ["O", 0.1193, 0.1131, 0.5644], ["O", 0.0431, 0.5534, 0.5615], ["Mg", 0.4875, 0.5837, 0.4982], ["Mg", 0.1516, 0.6168, 0.8009], ["N", 0.261, 0.4308, 0.705], ["O", 0.1857, 0.1356, 0.6704], ["O", 0.4788, 0.1043, 0.8093], ["N", 0.0142, 0.6704, 0.9606], ["O", 0.8284, 0.2915, 0.4394], ["O", 0.0527, 0.8226, 0.516], ["N", 0.6151, 0.6308, 0.4346], ["O", 0.7938, 0.9438, 0.5475], ["Mg", 0.9793, 0.7231, 0.5637], ["O", 0.0565, 0.5096, 0.7664], ["O", 0.8016, 0.6922, 0.5563], ["Mg", 0.8898, 0.1485, 0.7656], ["O", 0.4948, 0.8221, 0.9606], ["Mg", 0.578, 0.3147, 0.8813], ["N", 0.3409, 0.8523, 0.6627], ["O", 0.3053, 0.5855, 0.5168], ["O", 0.0734, 0.8281, 0.604], ["Mg", 0.2193, 0.2011, 0.5206], ["O", 0.7955, 0.5119, 0.8191], ["N", 0.8275, 0.822, 0.6519], ["O", 0.8026, 0.4506, 0.512], ["O", 0.2631, 0.5348, 0.8402], ["Mg", 0.3573, 0.2204, 0.9338], ["N", 0.7486, 0.7362, 0.8787], ["Mg", 0.3146, 0.0764, 0.7844], ["Mg", 0.3355, 0.2642, 0.5938], ["N", 0.6078, 0.622, 0.9826], ["N", 0.2926, 0.8128, 0.4523], ["O", 0.2468, 0.9851, 0.8323], ["N", 0.9849, 0.9648, 0.8813], ["O", 0.1886, 0.3485, 0.6079], ["Mg", 0.7381, 0.7112, 0.6123], ["Mg", 0.5614, 0.0193, 0.9407], ["O", 0.9724, 0.9486, 0.4462], ["Mg", 0.3858, 0.9884, 0.555], ["O", 0.3127, 0.5889, 0.6074], ["Mg", 0.8222, 0.2162, 0.6357], ["O", 0.4805, 0.7243, 0.8297], ["Mg", 0.4784, 0.8253, 0.461], ["Mg", 0.0012, 0.8459, 0.7537], ["Mg", 0.9281, 0.5089, 0.9565], ["O", 0.8818, 0.1566, 0.509], ["Mg", 0.7428, 0.215, 0.9425], ["O", 0.9377, 0.1815, 0.8199], ["Mg", 0.4343, 0.7075, 0.5624], ["N", 0.7924, 0.7698, 0.4642], ["N", 0.534, 0.4258, 0.8305], ["Mg", 0.7104, 0.7998, 0.5216], ["N", 0.1004, 0.138, 0.9781], ["O", 0.5143, 0.5952, 0.9021], ["Mg", 0.4295, 0.2782, 0.8151], ["N", 0.5487, 0.2121, 0.9512], ["N", 0.8044, 0.559, 0.7203], ["O", 0.7207, 0.3094, 0.6774], ["Mg", 0.8677, 0.5903, 0.8682], ["O", 0.3502, 0.9347, 0.7508]]}, "structure_after_r2scan": {"lattice_angstrom": [[10.88, 0.0, 0.0], [0.0, 10.88, 0.0], [0.0, 0.0, 33.296]], "sites_fractional": [["Si", 0.0273, 0.007, 0.4076], ["Si", 0.2362, 0.2166, 0.4129], ["Si", 0.0124, 0.5412, 0.4106], ["Si", 0.2369, 0.7396, 0.4095], ["Si", 0.5287, 0.0341, 0.4037], ["Si", 0.7419, 0.2322, 0.4021], ["Si", 0.5109, 0.5204, 0.4133], ["Si", 0.7205, 0.7395, 0.4196], ["Si", 0.1265, 0.3777, 0.376], ["Si", 0.3744, 0.1309, 0.3656], ["Si", 0.1321, 0.8738, 0.3651], ["Si", 0.3736, 0.6225, 0.3695], ["Si", 0.6231, 0.3818, 0.3697], ["Si", 0.8824, 0.1164, 0.3661], ["Si", 0.6284, 0.8742, 0.3704], ["Si", 0.8639, 0.6363, 0.37], ["Si", 0.0037, 0.2545, 0.3288], ["Si", 0.2535, 0.0013, 0.3254], ["Si", 0.9975, 0.7509, 0.327], ["Si", 0.2484, 0.497, 0.3289], ["Si", 0.5021, 0.2568, 0.3266], ["Si", 0.7519, 0.9958, 0.3267], ["Si", 0.4988, 0.7505, 0.3284], ["Si", 0.7501, 0.5023, 0.3276], ["Si", 0.125, 0.125, 0.2859], ["Si", 0.375, 0.375, 0.2859], ["Si", 0.125, 0.625, 0.2859], ["Si", 0.375, 0.875, 0.2859], ["Si", 0.625, 0.125, 0.2859], ["Si", 0.875, 0.375, 0.2859], ["Si", 0.625, 0.625, 0.2859], ["Si", 0.875, 0.875, 0.2859], ["Si", 0.0, 0.0, 0.2451], ["Si", 0.25, 0.25, 0.2451], ["Si", 0.0, 0.5, 0.2451], ["Si", 0.25, 0.75, 0.2451], ["Si", 0.5, 0.0, 0.2451], ["Si", 0.75, 0.25, 0.2451], ["Si", 0.5, 0.5, 0.2451], ["Si", 0.75, 0.75, 0.2451], ["Si", 0.125, 0.375, 0.2042], ["Si", 0.375, 0.125, 0.2042], ["Si", 0.125, 0.875, 0.2042], ["Si", 0.375, 0.625, 0.2042], ["Si", 0.625, 0.375, 0.2042], ["Si", 0.875, 0.125, 0.2042], ["Si", 0.625, 0.875, 0.2042], ["Si", 0.875, 0.625, 0.2042], ["Si", 0.0, 0.25, 0.1634], ["Si", 0.25, 0.0, 0.1634], ["Si", 0.0, 0.75, 0.1634], ["Si", 0.25, 0.5, 0.1634], ["Si", 0.5, 0.25, 0.1634], ["Si", 0.75, 0.0, 0.1634], ["Si", 0.5, 0.75, 0.1634], ["Si", 0.75, 0.5, 0.1634], ["Si", 0.125, 0.125, 0.1225], ["Si", 0.375, 0.375, 0.1225], ["Si", 0.125, 0.625, 0.1225], ["Si", 0.375, 0.875, 0.1225], ["Si", 0.625, 0.125, 0.1225], ["Si", 0.875, 0.375, 0.1225], ["Si", 0.625, 0.625, 0.1225], ["Si", 0.875, 0.875, 0.1225], ["Si", 0.0028, 0.9989, 0.0797], ["Si", 0.2484, 0.2503, 0.08], ["Si", 0.9992, 0.4988, 0.0811], ["Si", 0.2487, 0.7517, 0.0801], ["Si", 0.4946, 0.0037, 0.0804], ["Si", 0.7478, 0.2516, 0.0816], ["Si", 0.4991, 0.5004, 0.0816], ["Si", 0.7501, 0.7537, 0.0837], ["Si", 0.1177, 0.3729, 0.038], ["Si", 0.3704, 0.126, 0.037], ["Si", 0.1302, 0.8766, 0.0362], ["Si", 0.3712, 0.6209, 0.0402], ["Si", 0.6236, 0.3744, 0.0404], ["Si", 0.869, 0.1253, 0.0415], ["Si", 0.6291, 0.8787, 0.0434], ["Si", 0.8612, 0.6175, 0.0441], ["Si", 0.9986, 0.2357, 0.9976], ["Si", 0.2195, 0.0376, 0.99], ["Si", 0.9796, 0.7504, 0.0008], ["Si", 0.2714, 0.4674, 0.9973], ["Si", 0.4928, 0.2623, 0.9959], ["Si", 0.776, 0.9746, 0.9978], ["Si", 0.5227, 0.7355, 0.0042], ["Si", 0.72, 0.5209, 0.9994], ["Mg", 0.465, 0.951, 0.7164], ["Mg", 0.1246, 0.6202, 0.922], ["O", 0.5361, 0.6888, 0.6105], ["Mg", 0.2832, 0.3978, 0.4839], ["Mg", 0.476, 0.5101, 0.6134], ["Mg", 0.5023, 0.3256, 0.5511], ["Mg", 0.8235, 0.3254, 0.7252], ["Mg", 0.1076, 0.1296, 0.8353], ["O", 0.2814, 0.6367, 0.7574], ["Mg", 0.2722, 0.9807, 0.4553], ["Mg", 0.3559, 0.648, 0.8692], ["Mg", 0.7038, 0.0901, 0.5505], ["Mg", 0.1929, 0.4522, 0.6432], ["O", 0.5375, 0.5023, 0.5531], ["O", 0.2516, 0.5428, 0.9546], ["O", 0.2327, 0.7474, 0.8953], ["Mg", 0.3482, 0.8531, 0.9277], ["O", 0.5234, 0.5038, 0.6741], ["Mg", 0.6034, 0.5676, 0.8534], ["Mg", 0.9744, 0.4549, 0.509], ["O", 0.9169, 0.2553, 0.5988], ["O", 0.9265, 0.0324, 0.646], ["Mg", 0.9774, 0.7538, 0.4618], ["Mg", 0.8901, 0.8651, 0.9335], ["Mg", 0.4184, 0.7552, 0.7721], ["O", 0.6809, 0.0761, 0.6101], ["Mg", 0.3825, 0.0421, 0.8664], ["N", 0.234, 0.2185, 0.7911], ["Mg", 0.1069, 0.904, 0.5592], ["Mg", 0.7445, 0.8877, 0.7071], ["N", 0.7409, 0.002, 0.9491], ["Mg", 0.2288, 0.7879, 0.7152], ["Mg", 0.6964, 0.4364, 0.6664], ["Mg", 0.7977, 0.295, 0.826], ["Mg", 0.4771, 0.7479, 0.661], ["Mg", 0.8575, 0.8311, 0.8452], ["Mg", 0.0696, 0.1615, 0.62], ["Mg", 0.4511, 0.5211, 0.9514], ["Mg", 0.1104, 0.5252, 0.7134], ["Mg", 0.6334, 0.4071, 0.7831], ["O", 0.9222, 0.3038, 0.9603], ["O", 0.1103, 0.6562, 0.4225], ["Mg", 0.95, 0.4324, 0.6098], ["N", 0.0841, 0.3108, 0.5021], ["N", 0.0503, 0.7259, 0.7077], ["N", 0.7112, 0.2334, 0.7705], ["Mg", 0.7696, 0.56, 0.4679], ["O", 0.3774, 0.2261, 0.8776], ["Mg", 0.2599, 0.2191, 0.7124], ["Mg", 0.7393, 0.2696, 0.4933], ["Mg", 0.0746, 0.2973, 0.7717], ["Mg", 0.5987, 0.8409, 0.8517], ["O", 0.0238, 0.5016, 0.6597], ["O", 0.9804, 0.4961, 0.897], ["Mg", 0.4072, 0.5158, 0.8045], ["Mg", 0.4315, 0.3348, 0.6721], ["O", 0.632, 0.1367, 0.4193], ["N", 0.1311, 0.1077, 0.4296], ["O", 0.7672, 0.4949, 0.6174], ["Mg", 0.8821, 0.5515, 0.7728], ["Mg", 0.6205, 0.7054, 0.9259], ["Mg", 0.3803, 0.5271, 0.7198], ["O", 0.5418, 0.766, 0.7172], ["O", 0.3192, 0.0434, 0.5077], ["Mg", 0.6303, 0.061, 0.7918], ["Mg", 0.9822, 0.2082, 0.5459], ["Mg", 0.5242, 0.1394, 0.6292], ["N", 0.5919, 0.199, 0.5205], ["Mg", 0.7945, 0.9313, 0.6111], ["O", 0.9681, 0.2202, 0.731], ["O", 0.3199, 0.241, 0.4534], ["N", 0.4397, 0.1445, 0.6891], ["Mg", 0.7209, 0.5034, 0.5592], ["Mg", 0.4586, 0.144, 0.484], ["Mg", 0.1311, 0.8688, 0.8692], ["Mg", 0.2019, 0.4587, 0.5599], ["N", 0.8904, 0.8742, 0.9978], ["Mg", 0.6212, 0.6042, 0.7209], ["O", 0.7333, 0.9588, 0.8286], ["Mg", 0.8586, 0.9556, 0.4935], ["N", 0.378, 0.3622, 0.9785], ["Mg", 0.9849, 0.8405, 0.6571], ["Mg", 0.8979, 0.6217, 0.6814], ["Mg", 0.304, 0.02, 0.655], ["O", 0.4693, 0.3175, 0.6136], ["O", 0.2812, 0.8126, 0.561], ["Mg", 0.2261, 0.7428, 0.6173], ["O", 0.4388, 0.4659, 0.4528], ["O", 0.4698, 0.9881, 0.4468], ["O", 0.9487, 0.5434, 0.4561], ["O", 0.9037, 0.96, 0.7367], ["Mg", 0.9828, 0.2143, 0.4619], ["Mg", 0.001, 0.0759, 0.6986], ["N", 0.7696, 0.244, 0.8843], ["O", 0.4882, 0.9192, 0.8915], ["Mg", 0.8369, 0.0744, 0.8652], ["O", 0.5137, 0.5189, 0.7576], ["N", 0.2793, 0.0213, 0.9416], ["Mg", 0.6146, 0.1711, 0.7174], ["O", 0.1076, 0.2326, 0.8851], ["O", 0.5155, 0.7434, 0.5149], ["Mg", 0.9502, 0.3155, 0.8999], ["O", 0.375, 0.0735, 0.603], ["Mg", 0.2236, 0.726, 0.507], ["O", 0.9644, 0.7091, 0.8068], ["O", 0.6317, 0.9995, 0.7344], ["Mg", 0.097, 0.0804, 0.9198], ["O", 0.3261, 0.3098, 0.5383], ["Mg", 0.2357, 0.3433, 0.861], ["O", 0.1111, 0.0854, 0.5639], ["O", 0.0234, 0.5214, 0.562], ["Mg", 0.4763, 0.5653, 0.5], ["Mg", 0.1444, 0.5908, 0.7977], ["N", 0.2674, 0.4037, 0.6967], ["O", 0.1596, 0.1127, 0.6734], ["O", 0.466, 0.0718, 0.813], ["N", 0.9888, 0.6895, 0.9546], ["O", 0.8204, 0.2841, 0.4402], ["O", 0.0478, 0.7831, 0.5164], ["N", 0.6111, 0.6275, 0.4344], ["O", 0.7752, 0.9261, 0.5475], ["Mg", 0.9656, 0.6912, 0.5631], ["O", 0.0452, 0.4742, 0.7675], ["O", 0.7845, 0.6719, 0.5601], ["Mg", 0.8682, 0.113, 0.768], ["O", 0.4868, 0.8184, 0.9636], ["Mg", 0.5718, 0.2867, 0.884], ["N", 0.3175, 0.8358, 0.6635], ["O", 0.2932, 0.5622, 0.5163], ["O", 0.053, 0.7985, 0.6041], ["Mg", 0.2095, 0.1807, 0.5173], ["O", 0.7866, 0.4798, 0.8173], ["N", 0.7988, 0.7881, 0.6561], ["O", 0.7879, 0.4376, 0.5103], ["O", 0.2544, 0.5193, 0.8398], ["Mg", 0.3527, 0.2056, 0.9359], ["N", 0.7323, 0.7108, 0.8744], ["Mg", 0.3024, 0.0353, 0.7892], ["Mg", 0.3119, 0.2391, 0.5927], ["N", 0.6042, 0.618, 0.9813], ["N", 0.2907, 0.7955, 0.4532], ["O", 0.2244, 0.989, 0.8408], ["N", 0.9727, 0.9503, 0.884], ["O", 0.1632, 0.3223, 0.6056], ["Mg", 0.7168, 0.6762, 0.6153], ["Mg", 0.5556, 0.9993, 0.9427], ["O", 0.9714, 0.9339, 0.4465], ["Mg", 0.364, 0.9702, 0.5571], ["O", 0.2947, 0.5675, 0.6064], ["Mg", 0.8069, 0.1752, 0.6358], ["O", 0.4754, 0.6987, 0.8249], ["Mg", 0.4769, 0.8059, 0.4611], ["Mg", 0.9801, 0.8097, 0.7556], ["Mg", 0.9098, 0.5154, 0.9526], ["O", 0.8657, 0.1353, 0.5068], ["Mg", 0.741, 0.1947, 0.9434], ["O", 0.9436, 0.177, 0.8167], ["Mg", 0.4204, 0.686, 0.5641], ["N", 0.7835, 0.7706, 0.4666], ["N", 0.525, 0.3966, 0.8337], ["Mg", 0.6953, 0.7785, 0.5244], ["N", 0.0969, 0.1304, 0.9795], ["O", 0.4938, 0.5964, 0.9018], ["Mg", 0.4189, 0.2465, 0.816], ["N", 0.5453, 0.1992, 0.951], ["N", 0.7849, 0.5151, 0.7198], ["O", 0.7215, 0.263, 0.6787], ["Mg", 0.8645, 0.5786, 0.8609], ["O", 0.3283, 0.9003, 0.7528]]}, "definitions": "The barrier for holes is the channel's valence edge less the insulator's, and that for electrons is the insulator's conduction edge less the channel's. By our own rule, the glass's valence edge passes over one filled level for every 20 anions, which in oxides usually puts it 0.2 to 0.7 eV under the highest, and with nitrogen can put it further. Its conduction edge passes over up to as many empty levels that are spread over fewer than ten atoms.", "notes_on_the_results": {"why_null": "Most of this design's stacks have no gap, so charge can cross their interfaces and pin the line-up. The mean barriers are left null, as are those of each stack with no gap."}, "run_times": ["r²SCAN and HSE06 on the channel's crystal in our DFT code (8 atoms): 26 s on 16 vCPUs (Intel Xeon).", "melt, quench and vibrations of the glass with PET-MAD, 6 runs (140 atoms): 3,152 to 3,461 s each on 4 vCPUs (AMD EPYC).", "r²SCAN relaxation of the glass in our DFT code, 6 runs (140 atoms): 93 to 361 s each on 16 vCPUs (AMD EPYC).", "levels of the glass in our DFT code, once with HSE06 and twice with dielectric-dependent PBE0, 6 runs (140 atoms): 344 to 725 s each on 16 vCPUs (AMD EPYC, Intel Xeon).", "melt and quench of the insulator on the channel with PET-MAD, 10 runs (257 atoms): 597 to 1,260 s each on 16 vCPUs (AMD EPYC, Intel Xeon).", "r²SCAN relaxation of the stack in our DFT code, 10 runs (257 atoms): 114 to 288 s each on 16 vCPUs (AMD EPYC, Intel Xeon)."]}